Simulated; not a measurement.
{"material": "amorphous Si₄₅H₂₈N₂₇ at 1.981 g/cm³", "family": "covalent amorphous films", "design": {"base": "Si", "second": "H", "second_percent": 28, "third": "N", "third_percent": 27, "fourth": null, "fourth_percent": 0, "packing": 80}, "nominal_atomic_percent": {"H": 28.0, "N": 27.0, "Si": 45.0}, "method": "One cell of this glass, which learned potentials quenched from the melt and DFT then relaxed. One cell's values scatter about the glass's. Springs hindered gas molecules from forming while it was hot, and where there is Si they also hinder any O from bonding to C or H. The density is an input. So fast a quench leaves far more dangling bonds than a real film has, and the composition may really crystallise or unmix. VASP then calculated the cells in r²SCAN+rVV10 at one k-point, without spin. A cell counts as relaxed if no force is over 0.15 eV/Å. A learned potential proposes how the ions follow a strain or a field, and directions in which it slides are pinned. That can leave one cell's modulus a fifth too high. The moduli are Voigt's averages, an upper bound. Neighbours are counted within 0.4 Å of the sum of their covalent radii but not across four-membered rings, and their means are over the atoms other than hydrogen. The mean bond length averages each kind of bond's median, and leaves out bonds to hydrogen. The formation energy is from the elements' crystals and molecules, whose runs had their own cutoff and k-meshes, with no correction. The electrons' responses are plain r²SCAN's. The spectrum is of independent electrons on a finer mesh, with the empty bands raised by HSE06's shift. The index is at 633 nm, from ε∞ in a finite field, with that spectrum's dispersion. A defect's absorption can pull a cell's index below √ε∞.", "check_against_measurements": {"summary": "Against measurements on deposited films, at their measured densities, this method's mean error, and its root-mean-square error in a change, were: Young's modulus 15% high and 31% (9 cases, and 4 with no value); index 31% high and 76% (10 cases, and 7 with no value); dielectric constant κ 4% low and 23% (13 cases, and 1 with no value). Over amorphous materials of all sorts, they were 1% high and 2% for 50 bond lengths, and 1% high and 13% for 53 coordination numbers. The index did no better than predicting no change. No formation energy or thermal conductivity was compared.", "properties": {"Young's modulus": {"bar": "missed, with an error in a change of 31%, against a bar of 22% and 143% for predicting no change", "least_change_taken_as_resolved": "37%"}, "dielectric constant κ": {"bar": "missed, with an error in a change of 23%, against a bar of 15% and 40% for predicting no change", "least_change_taken_as_resolved": "27%"}, "mean bond length": {"bar": "missed, with an error in a change of 2.7% among films, against a bar of 2% and 22% for predicting no change", "least_change_taken_as_resolved": "4%"}, "mean coordination number": {"bar": "missed, with an error in a change of 13% (15% among films), against a bar of 10% and 69% for predicting no change", "least_change_taken_as_resolved": "17%"}}, "failed": {"refractive index": "an error in a change of 76%, against a bar of 3.5% and 18% for predicting no change"}}, "atoms_in_the_cell": {"H": 35, "N": 33, "Si": 56}, "density_g_per_cm3": 1.981, "youngs_modulus_gpa": 69.991, "mean_coordination": 3.607, "mean_bond_length_angstrom": 1.983, "formation_energy_ev_per_atom": -0.384, "pressure_gpa": -2.265, "bulk_modulus_gpa": 42.629, "shear_modulus_gpa": 28.536, "hse06_gap_between_levels_at_gamma_ev": 0.374, "failures": ["It gave no response to a field. Its gap in r²SCAN is under 0.25 eV, which is too narrow for a finite field."], "structure_from_the_learned_potential": {"cubic_cell_side_angstrom": 12.017, "positions_angstrom": {"H": [[0.206, 1.803, 2.268], [1.078, 6.691, 5.042], [9.569, 7.114, 5.511], [8.922, 11.327, 6.402], [1.043, 0.785, 9.51], [9.596, 9.016, 9.244], [8.791, 6.598, 7.699], [7.576, 4.627, 10.391], [2.397, 10.462, 9.241], [1.196, 0.714, 6.654], [7.111, 2.375, 1.614], [7.37, 7.204, 10.074], [0.09, 6.587, 3.068], [11.668, 3.887, 6.411], [2.182, 7.95, 8.763], [11.92, 3.339, 0.17], [11.782, 9.156, 4.173], [11.411, 7.055, 7.055], [10.123, 7.216, 1.927], [1.877, 5.039, 7.245], [10.347, 0.735, 3.248], [9.098, 3.337, 1.181], [8.444, 2.326, 4.777], [10.905, 0.264, 6.151], [8.865, 5.745, 2.785], [7.56, 10.104, 8.991], [4.671, 1.839, 0.625], [9.325, 3.382, 9.026], [10.927, 3.483, 4.156], [0.263, 2.891, 8.598], [8.927, 10.477, 4.208], [9.201, 3.199, 6.83], [9.888, 11.795, 7.877], [3.18, 5.15, 8.278], [7.832, 1.597, 2.823]], "N": [[0.176, 7.681, 7.215], [7.924, 6.208, 0.397], [2.2, 4.934, 8.196], [0.408, 0.021, 9.715], [1.932, 4.414, 10.953], [0.196, 5.895, 0.563], [7.003, 1.547, 2.221], [10.435, 10.829, 11.021], [7.647, 1.519, 10.335], [10.466, 7.856, 11.423], [1.823, 10.358, 11.723], [11.938, 3.675, 9.14], [11.654, 11.366, 1.468], [5.365, 7.11, 11.71], [7.188, 9.125, 11.886], [4.727, 10.001, 10.59], [10.141, 4.935, 10.899], [6.195, 11.916, 11.911], [8.915, 0.398, 0.695], [0.195, 8.63, 1.459], [9.486, 9.657, 1.384], [7.269, 10.881, 9.579], [8.492, 3.264, 0.358], [7.073, 10.718, 2.16], [2.134, 10.477, 2.494], [0.65, 0.024, 4.165], [10.401, 1.839, 10.784], [9.63, 0.271, 8.724], [0.248, 6.375, 9.759], [0.155, 9.219, 9.642], [7.311, 7.924, 2.481], [2.976, 10.54, 5.267], [0.628, 9.274, 4.695]], "Si": [[11.738, 0.497, 2.772], [3.849, 1.539, 1.893], [4.195, 11.461, 6.209], [7.287, 0.088, 1.224], [8.509, 4.821, 11.515], [6.98, 8.746, 5.957], [5.635, 10.57, 3.183], [0.949, 10.193, 1.244], [4.387, 1.672, 7.436], [5.977, 1.305, 10.844], [5.52, 2.106, 3.518], [3.994, 3.03, 5.429], [0.773, 6.989, 1.812], [0.141, 0.855, 5.616], [0.984, 4.313, 0.396], [10.109, 11.12, 0.671], [7.923, 0.392, 9.01], [3.561, 10.02, 11.939], [8.039, 10.741, 5.372], [10.769, 0.274, 10.032], [6.139, 8.349, 3.769], [3.07, 6.675, 2.167], [2.376, 3.371, 2.114], [4.428, 8.786, 9.365], [5.99, 4.591, 3.047], [7.616, 6.207, 2.129], [4.004, 2.081, 9.877], [11.238, 6.303, 11.159], [4.866, 5.205, 5.1], [6.381, 10.426, 10.991], [10.59, 9.224, 10.316], [10.543, 8.33, 1.082], [2.065, 3.676, 4.374], [8.329, 6.86, 6.303], [3.677, 4.306, 10.996], [1.095, 7.986, 5.774], [11.978, 3.154, 5.158], [10.463, 3.454, 9.954], [7.789, 9.299, 1.501], [4.21, 6.66, 10.436], [6.117, 0.139, 4.961], [3.69, 11.172, 1.939], [3.263, 8.817, 5.78], [3.902, 7.788, 0.383], [1.62, 10.605, 4.175], [1.192, 10.532, 10.095], [0.711, 7.784, 8.848], [5.025, 9.414, 7.205], [6.678, 1.287, 7.117], [7.006, 7.415, 11.49], [7.109, 5.054, 5.452], [8.878, 1.754, 11.562], [4.136, 7.258, 4.183], [1.108, 4.869, 9.496], [7.959, 2.963, 6.046], [4.14, 4.698, 1.415]]}}, "structure_relaxed_by_dft": {"cubic_cell_side_angstrom": 12.017, "positions_angstrom": {"H": [[0.281, 1.739, 2.149], [0.996, 6.658, 4.98], [9.476, 7.247, 5.125], [8.317, 11.631, 6.793], [1.003, 0.727, 9.383], [9.543, 9.011, 9.261], [8.913, 6.578, 7.358], [7.615, 4.479, 10.499], [2.389, 10.419, 9.19], [1.234, 0.731, 6.596], [7.277, 2.358, 1.729], [7.424, 7.227, 10.06], [0.046, 6.472, 3.01], [11.591, 3.833, 6.308], [2.196, 7.955, 8.716], [11.996, 3.299, 0.02], [11.772, 9.078, 4.087], [11.354, 7.07, 7.055], [10.135, 7.106, 1.89], [1.848, 5.298, 7.192], [10.402, 0.742, 3.199], [9.331, 3.44, 1.32], [8.22, 2.1, 5.318], [10.964, 0.197, 6.126], [8.892, 5.745, 2.773], [7.667, 10.208, 9.097], [4.511, 1.775, 0.563], [9.362, 3.28, 9.096], [10.792, 3.356, 4.115], [0.106, 2.997, 8.343], [8.943, 11.057, 4.561], [9.148, 3.427, 7.034], [9.817, 11.87, 7.938], [3.018, 4.423, 7.978], [7.817, 1.535, 3.013]], "N": [[0.182, 7.62, 7.187], [7.943, 6.215, 0.395], [2.221, 5.04, 8.1], [0.4, 11.99, 9.695], [2.04, 4.319, 10.825], [0.305, 5.836, 0.483], [7.049, 1.543, 2.33], [10.452, 10.79, 11.043], [7.767, 1.557, 10.592], [10.516, 7.812, 11.396], [1.803, 10.266, 11.683], [11.96, 3.619, 9.127], [11.681, 11.274, 1.474], [5.38, 7.103, 11.694], [7.166, 9.14, 11.905], [4.724, 10.041, 10.576], [10.182, 4.913, 10.9], [6.219, 11.948, 0.008], [8.992, 0.36, 0.827], [0.209, 8.537, 1.449], [9.503, 9.575, 1.376], [7.259, 10.965, 9.641], [8.676, 3.298, 0.545], [7.137, 10.684, 2.231], [2.138, 10.385, 2.466], [0.687, 0.002, 4.115], [10.497, 1.806, 10.898], [9.602, 0.336, 8.805], [0.306, 6.327, 9.714], [0.133, 9.179, 9.598], [7.295, 7.9, 2.488], [2.913, 10.474, 5.255], [0.587, 9.232, 4.653]], "Si": [[11.784, 0.467, 2.715], [3.751, 1.444, 1.847], [4.116, 11.435, 6.166], [7.34, 0.068, 1.315], [8.57, 4.792, 11.581], [6.972, 8.863, 5.896], [5.589, 10.517, 3.113], [0.953, 10.098, 1.22], [4.182, 1.639, 7.187], [6.108, 1.572, 11.226], [5.46, 2.081, 3.424], [3.845, 3.145, 5.252], [0.791, 6.893, 1.797], [0.168, 0.846, 5.559], [1.08, 4.245, 0.286], [10.131, 11.055, 0.704], [7.901, 0.527, 9.201], [3.55, 9.961, 11.914], [7.812, 11.044, 5.53], [10.777, 0.26, 10.079], [6.101, 8.353, 3.744], [3.076, 6.591, 2.175], [2.356, 3.297, 2.064], [4.5, 8.795, 9.367], [6.008, 4.601, 3.097], [7.625, 6.198, 2.128], [4.717, 2.451, 9.521], [11.295, 6.262, 11.12], [4.841, 5.236, 5.225], [6.378, 10.502, 11.046], [10.58, 9.194, 10.306], [10.552, 8.246, 1.069], [1.919, 4.029, 4.218], [8.324, 6.938, 6.029], [3.788, 4.37, 10.898], [1.051, 7.941, 5.726], [11.946, 3.125, 5.04], [10.516, 3.396, 9.997], [7.799, 9.276, 1.513], [4.256, 6.67, 10.392], [5.851, 0.092, 4.778], [3.668, 11.103, 1.893], [3.231, 8.762, 5.75], [3.902, 7.74, 0.383], [1.594, 10.552, 4.134], [1.18, 10.48, 10.061], [0.726, 7.755, 8.814], [4.999, 9.418, 7.156], [6.432, 1.931, 7.891], [7.029, 7.428, 11.477], [7.102, 5.025, 5.358], [9.012, 1.764, 11.752], [4.138, 7.213, 4.168], [1.15, 4.816, 9.405], [7.854, 3.08, 6.39], [4.14, 4.623, 1.391]]}}, "run_times": ["melt and quenches on learned NEPs in LAMMPS, and an anneal on PET-MAD-S 1.6, 6 runs (123 to 124 atoms): 3,833 to 6,238 s each on 4 vCPUs (AMD EPYC, Intel Xeon).", "r²SCAN+rVV10 relaxation in VASP, 6 runs (123 to 124 atoms): 615 to 3,962 s each on 16 vCPUs (AMD EPYC, Intel Xeon).", "r²SCAN response to a field in VASP, 2 runs (123 to 124 atoms): 1,957 to 2,112 s each on 16 vCPUs (AMD EPYC).", "r²SCAN+rVV10 force constants in VASP, 2 runs (123 to 124 atoms): 532 to 1,060 s each on 16 vCPUs (AMD EPYC, Intel Xeon).", "r²SCAN+rVV10 elastic constants in VASP, 5 runs (123 to 124 atoms): 1,222 to 1,596 s each on 16 vCPUs (AMD EPYC, Intel Xeon).", "HSE06 levels in VASP, 3 runs (123 to 124 atoms): 124 to 145 s each on 16 vCPUs (AMD EPYC, Intel Xeon).", "r²SCAN optical spectrum in VASP, 3 runs (123 to 124 atoms): 456 to 662 s each on 16 vCPUs (AMD EPYC, Intel Xeon).", "r²SCAN response to a field in VASP (again, by damped steps, as the Born charges had missed their sum rule) (123 atoms): 3,498 s on 16 vCPUs (AMD EPYC).", "r²SCAN response to a field in VASP, with no result: 115 s on 16 vCPUs (AMD EPYC)."]}